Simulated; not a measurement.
{"formula": "Ba2Mg2As2O", "space_group": "C2/m", "property": "orbital make-up of the electronic states", "method": {"name": "r²SCAN, with Löwdin's projections of the states", "program": "our DFT code", "known_error": "In our tests on 61 crystals, our DFT code and VASP agreed within 0.05 eV on a centre and 1 point on a share nine times in ten, but another choice of orbitals often changes a share by 10 to 60% of itself, and typically moves a centre by 0.1 eV, or by 0.3 for an early metal's d and 0.7 for a metal's p."}, "notes": ["Our DFT code projects the states on free atoms' orbitals, made orthogonal by Löwdin's method, and our own script averages over energy, so counts and shares are approximate.", "A shell's centre is the mean energy of the middle 80% of its filled states, over all its element's atoms, and its marks are the means around their 10% and 90% points. Its count includes its share of the bonds, so a formally empty shell has one too.", "What a shell has below the lowest energy that is counted, as in the 2s bands of N, O and F, is left out, so its count can be short.", "Energies are from the valence-band top, and states are counted down to −12 eV, or −17 for Ba 5p and As 4s. A shell may have gaps between its marks, so its centre is a mean and needn't be a level. Weight in a distant band can pull a mark far out, and the centre too.", "The shares of the highest filled and the lowest empty state are means over any states that are degenerate with them. Those within 0.3 eV can differ, since a flatter band nearby can outweigh that state.", "The rest of the states lies in shells that aren't named, such as most elements' outer s, or in no orbital, as between the atoms. Most metals' empty p shells aren't projected on, so their neighbours' counts and shares take in part of that weight.", "The empty d shell of Ba is projected on for the shares, and not for the counts.", "The d shell of Ba is wide enough to take in part of the neighbours' states, so its weight in the filled states can be too high.", "These states are calculated without spin–orbit coupling, which would split Ba 5p.", "The remaining notes are on the crystal's structure and ground state.", "The gap in r²SCAN is typically 20 to 30% too narrow, by our tests."], "values": {"filled_shells": {"Ba 5p": {"electrons_per_atom": 6.0, "centre_eV": -13.04, "lower_mark_eV": -13.4, "upper_mark_eV": -12.6}, "As 4s": {"electrons_per_atom": 1.8, "centre_eV": -9.38, "lower_mark_eV": -10.0, "upper_mark_eV": -8.2}, "As 4p": {"electrons_per_atom": 4.9, "centre_eV": -1.25, "lower_mark_eV": -2.7, "upper_mark_eV": -0.3}, "O 2p": {"electrons_per_atom": 5.4, "centre_eV": -3.22, "lower_mark_eV": -4.2, "upper_mark_eV": -2.1}}, "shares_within_0.3_eV_of_the_valence_band_top_percent": {"As 4p": 81, "Ba 5d": 11, "O 2p": 3, "the rest": 4}, "shares_within_0.3_eV_of_the_conduction_band_bottom_percent": {"Ba 5d": 84, "As 4p": 2, "the rest": 14}, "shares_of_the_highest_filled_state_percent": {"As 4p": 82, "Ba 5d": 8, "O 2p": 6, "the rest": 5}, "shares_of_the_lowest_empty_state_percent": {"Ba 5d": 85, "the rest": 15}}, "structure": {"cell": {"a": 12.26, "b": 4.296, "c": 7.592, "beta": 122.08}, "sites": [["Ba", "4i", 0.4502, 0, 0.698], ["Mg", "4i", 0.181, 0, 0.0736], ["As", "4i", 0.189, 0, 0.723], ["O", "2a", 0, 0, 0]], "relaxed_in": "r²SCAN", "starting_structure": "a calculated one from the Open Quantum Materials Database"}, "ground_state": {"method": "r²SCAN", "program": "our DFT code", "energy_above_hull_meV_per_atom": 56, "magnetic_order": "none"}, "notes_on_the_results": {"notes": ["The highest energy at which Ba 5p holds most of the states is −12.68 eV, and the next band begins 2.60 eV above that."]}, "run_times": {"this_property": ["Our DFT code, r²SCAN single point with density of states, 2 runs (7 atoms, 7×7×7 k-mesh, 15×15×15 k-mesh for the density of states): 39 to 45 s each on 16 vCPUs (AMD EPYC).", "Of these, the runs added for the analysis of the shells (methods run: r²SCAN) used 12 vCPU-minutes.", "Of these, the runs added for the analysis of the band edges (methods run: r²SCAN) used 10 vCPU-minutes.", "A calculation may also rest on runs that weren't added for it."]}}